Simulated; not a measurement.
{"formula": "MoO2", "space_group": "P4_2/mnm", "property": "relaxed structure and formation energy", "method": {"name": "r²SCAN+U (U = 2.7 eV on Mo)", "program": "our DFT code", "known_error": "On oxides and halides with a U in our tests, it missed measured formation enthalpies by 0.03 eV per atom and volumes by 1% on average. Its competing phases and elements may have used any of our builds. Put on one zero, their energies agreed within 0.13 meV per atom in nine of ten, but about one magnetic run in fifty ended in another state."}, "notes": ["The hull is built from a list of measured and predicted phases of these elements, in the same method. Most of those were relaxed by a learned potential and then loosely by DFT, which in a few left the potential's cell as it was.", "The energies of the metals with a U, and of O₂, F₂ and Cl₂, each have a shift that is fitted to measured formation enthalpies.", "The states at the Fermi level are averaged over about 0.1 eV.", "The formation energy is relative to Mo's fitted energy and O₂'s fitted energy.", "In r²SCAN+U, our DFT code puts Mo₂O₃, of which our lists have no measured sample, 0.2 eV per Mo below a mixture of Mo and MoO₂, with the metal at its fitted energy. VASP, whose U acts on other orbitals, puts it 0.1 eV above. So the energy of a reaction in which trivalent Mo changes its valence is unsure by a few tenths of an eV per Mo, which can bear on the energy above the hull.", "r²SCAN+U can choose the wrong magnetic order, or give one to a crystal that really has none."], "caution": "Some of these results are doubtful; see the notes after them.", "structure": {"cell": {"a": 4.655, "c": 3.201}, "sites": [["Mo", "2a", 0, 0, 0], ["O", "4f", 0.3033, 0.3033, 0]], "relaxed_in": "r²SCAN+U (U = 2.7 eV on Mo)", "before_relaxation": {"source": "a calculated one from the Materials Project", "space_group": "P4_2/mnm", "cell": {"a": 4.636, "c": 3.19}, "sites": [["Mo", "2a", 0, 0, 0], ["O", "4f", 0.3047, 0.3047, 0]]}}, "values": {"formation_energy_eV_per_atom": -2.052, "energy_above_hull_meV_per_atom": 0, "band_gap_eV": 0.0, "states_at_fermi_level_per_eV_per_atom": 0.1, "unenhanced_sommerfeld_coefficient_mJ_per_K2_per_mol_of_atoms": 0.23, "density_g_per_cm3": 6.13, "volume_Å3_per_atom": 11.56, "magnetic_order": "ferromagnetic", "kind_of_order_is_decided_in_this_method": true, "net_moment_μB_per_formula_unit": 2.0, "dimensions_of_bonding": 3, "is_polar": false, "nearest_neighbours_Å": {"Mo–O": 2.0}, "neighbours": {"Mo": "6 O (2 at 2.00 and 4 at 2.06 Å) [MoO₆ octahedron, angles 78 to 102°]", "O": "3 Mo (1 at 2.00 and 2 at 2.06 Å)"}, "shortest_distances_of_other_pairs_Å": {"Mo–Mo": 3.2}, "lowest_mixture_of_other_formulas": [{"formula": "Mo6O11", "space_group": "P-1", "share_of_atoms": 0.773, "formation_energy_eV_per_atom": -1.967, "structure_is_by_analogy": true}, {"formula": "Mo4O11", "space_group": "Pc", "share_of_atoms": 0.227, "formation_energy_eV_per_atom": -1.93, "structure_is_from": "the Materials Project"}], "energy_above_that_mixture_meV_per_atom": -93}, "measured": ["Measured on MoO2 (monoclinic (distorted rutile), P21/c): density 6.5 g/cm³.", "Measured on MoO2 (monoclinic, P21/c): density 6.34 g/cm³.", "Measured on MoO2 (rutile-type): density 6.47 g/cm³.", "Measured: formation enthalpy -130 kcal/mol (tetragonal, TiO2 type, 298 K).", "Measured: volume 11.02 Å³/atom (diffraction)."], "notes_on_the_results": {"notes": ["DFT reaches this structure both by itself and after a learned potential has taken the relaxation's first steps. No distortion of lower symmetry was looked for, except any that an order of spins or orbitals brings, so the crystal may be unstable against one.", "Through its 6 O, Mo shares edges with 2 Mo, and corners with 8 Mo (Mo–O–Mo 129°).", "Learned potentials relaxed some other structures of this formula and put them higher, and DFT didn't calculate them, so one may still be lower.", "Occupations of the d shells' natural orbitals, out of 1 for each spin, with U = 2.7 eV on Mo: Mo, majority 0.98, 0.86, 0.54, 0.37, 0.35 and minority 0.31, 0.29, 0.15, 0.14, 0.10.", "The electrons with a U may settle in several states, and this is the lowest that a search found in this cell.", "Its electrons could fill whole bands, but these overlap the next by at least 1.52 eV.", "A U works against bonds between atoms of Mo or W, and favours moments in their place. In our tests the U stretched the Mo–Mo pairs of four halides 0.6 to 0.7 Å beyond their measured lengths, which r²SCAN alone missed by 0.2 to 0.3. It stretched two other crystals' by 0.2, and left several as they were. In this crystal, atoms of Mo or W have moments, and their polyhedra share edges or faces. Not all such neighbours really bond. But if these do, their moments, their couplings and the gap may be false, and a form with shorter bonds may be more stable. An oxide may also seem much more stable than it is: of 36 with such moments, the U lowered the energy above the hull in 28, and by over 100 meV per atom in 11.", "The crystal comes out as a metal with its U, which suits insulators: a U favours moments, and an order of charges or orbitals that would open a gap can be missed."]}, "run_times": {"relaxation_and_ground_state": ["Our DFT code, r²SCAN+U single point, 32 runs: from 3 s (6 atoms, 72 k-points, spin-polarised, light settings) to 52 s (24 atoms, 324 k-points, spin-polarised) on 4 vCPUs, summing to 6.0 min.", "Our DFT code, r²SCAN+U single point, 4 runs (spin-polarised): from 5 s (6 atoms, 1,296 k-points) to 19 s (24 atoms, 324 k-points) on 16 vCPUs (AMD EPYC), summing to 38 s.", "Our DFT code, r²SCAN+U search for the lowest filling of the orbitals, 3 runs (6 atoms, 54 k-points, spin-polarised, light settings): 5 s to 1.7 min each on 4 vCPUs (Intel Xeon), summing to 2.0 min.", "Our DFT code, r²SCAN+U relaxation, 3 runs (6 atoms, spin-polarised): from 12 s (512 k-points, 3 steps) to 19 s (192 k-points, 5 steps) on 4 vCPUs, summing to 50 s.", "Our DFT code, r²SCAN+U relaxation, 4 runs (spin-polarised): from 8 s (12 atoms, 175 k-points, 7 steps) to 18 s (24 atoms, 128 k-points, 7 steps) on 16 vCPUs (AMD EPYC), summing to 48 s.", "Our DFT code, r²SCAN+U single point with band energies, 2 runs (6 atoms, 1,296 k-points, spin-polarised): 13 s (bands at 15 k-points) and 33 s (bands at 282 k-points) on 4 vCPUs.", "Together these used 61 vCPU-minutes."]}}